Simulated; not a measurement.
{"formula": "K2CoAgH6", "space_group": "P-3m1", "property": "band gap", "method": {"name": "HSE06, without phonons or spin–orbit coupling, but for the values that name the coupling", "program": "dft", "known_error": "In our tests on eight compounds of Cr, Fe, Co or Ni without moments, HSE06's gap was always wider than the measured one, by 0.5 to 2.3 eV, about as much as it lay above plain r²SCAN's."}, "notes": ["If this gap lies between the filled and the empty d levels of Co, HSE06 may overstate it, since in pyrite it sets such levels over 1 eV farther apart than GW does (Zhang and Jiang, 2021, Front. Chem. 9, 747972)."], "structure": {"cell": {"a": 5.613, "c": 5.073}, "sites": [["K", "2d", "1/3", "2/3", 0.2173], ["Co", "1a", 0, 0, 0], ["Ag", "1b", 0, 0, 0.5], ["H", "6i", 0.1331, 0.8669, 0.8296]], "relaxed_in": "r²SCAN", "starting_structure": "a calculated one from the Alexandria database"}, "values": {"band_gap_eV": 3.37, "gap_type": "direct", "valence_top_at": "L", "conduction_bottom_at": "L", "least_direct_gap_eV": 3.37, "band_gap_with_spin_orbit_eV": 3.37}, "ground_state": {"method": "r²SCAN", "program": "dft", "energy_above_hull_meV_per_atom": 13, "band_gap_eV": 2.12, "magnetic_order": "none"}, "notes_on_the_results": {"notes": ["Spin–orbit coupling doesn't change the gap in r²SCAN on this structure, and so is taken not to change HSE06's."]}, "run_times": {"this_property": ["HSE06 single point with band energies (10 atoms, 80 k-points, bands at 6 k-points): 16 s on 16 vCPUs (Intel Xeon).", "r²SCAN+SOC single point with band energies (10 atoms, 80 k-points, with a search for the band edges over many further k-points): 7 s on 16 vCPUs (Intel Xeon).", "Together these used 6.1 vCPU-minutes.", "Of these, the runs added for a study of the band edges with spin–orbit coupling (methods run: r²SCAN+SOC) used 1.9 vCPU-minutes.", "A calculation may also rest on runs that weren't added for it."]}}